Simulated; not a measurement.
{"formula": "AgPd2F11", "space_group": "Ibam", "property": "effective masses", "method": {"name": "r²SCAN+rVV10 without spin–orbit coupling or phonons, as the bare bands' conductivity masses, averaged over each edge's carriers at 300 K", "program": "The DFT code and BoltzTraP2 26.3.1"}, "notes": ["The layers lie in the ac plane.", "A carrier's mass is the harmonic mean over directions.", "The distance to the next band is the least at one k-point, among the states within 0.1 eV of the edge.", "A density-of-states mass gives the effective density of states at 300 K, and can lie under the conductivity mass where a band isn't parabolic.", "Coordinates of k are in the reciprocal axes of the conventional cell."], "caution": "Some of these results are doubtful; see the notes after them.", "structure": {"cell": {"a": 7.914, "b": 10.209, "c": 10.497}, "sites": [["Ag", "4a", 0, 0, 0.25], ["Pd", "8j", 0.2226, 0.4102, 0], ["F", "4d", 0.5, 0, 0], ["F", "8j", 0.0683, 0.8312, 0], ["F", "16k", 0.1475, 0.3036, 0.131], ["F", "16k", 0.1943, 0.0316, 0.1289]], "relaxed_in": "r²SCAN+rVV10", "starting_structure": "a calculated one from the Alexandria database"}, "values": {"electron_mass_mₑ": 13, "electron_masses_by_direction_mₑ": {"along c": 9.2, "along b": 13, "along a": 20}, "electron_mass_within_layers_mₑ": 13, "electron_density_of_states_mass_mₑ": 9.2, "effective_density_of_conduction_states_at_300_K_per_cm3": 7e+20, "conduction_bottom_at": "Γ", "distance_to_the_next_conduction_band_eV": 0.0, "hole_mass_mₑ": 11, "hole_masses_by_direction_mₑ": {"along a": 8.3, "along b": 9.7, "along c": 17}, "hole_mass_within_layers_mₑ": 11, "hole_density_of_states_mass_mₑ": 9.4, "effective_density_of_valence_states_at_300_K_per_cm3": 7.2e+20, "valence_top_at": "zone-boundary point k = (0, 0, 1)", "distance_to_the_next_valence_band_eV": 0.0}, "ground_state": {"method": "r²SCAN+rVV10", "program": "dft", "energy_above_hull_meV_per_atom": 71, "magnetic_order": "none"}, "notes_on_the_results": {"notes": ["HSE06 puts the conduction bottom near k = (0, 0.09, 0), so the electrons' masses may differ from these.", "HSE06 puts the valence top near k = (0, 0.09, 0), so the holes' masses may differ from these.", "The gap of these bands, 0.24 eV, is well under HSE06's with spin–orbit coupling, 0.96, so their edges may be other states than the real ones, or have other shapes.", "The remaining notes are on the crystal's structure and ground state.", "In r²SCAN+rVV10, a gap as narrow as this crystal's is often half the real one, or less."], "on_the_method": {"known_error": "We have no test on bands as narrow as its electrons' and holes', whose masses depend strongly on the functional, and whose real carriers often hop as small polarons."}}, "run_times": {"this_property": ["r²SCAN+rVV10 single point with band energies, 4 runs (28 atoms, 72 k-points): from 17 s (bands at 33 k-points) to 63 s (bands at 320 k-points) on 16 vCPUs (AMD EPYC), summing to 2.8 min.", "BoltzTraP2, band interpolation and Boltzmann transport (28 atoms, 13 bands, 141 irreducible k-points): 4 s on 4 vCPUs (AMD EPYC).", "Together these used 45 vCPU-minutes."]}}